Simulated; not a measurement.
{"film": "NiSi", "face": "NiSi(010)", "precursor": "Ni(CH2CHCH2)Cp", "co_reactants": ["SiH4"], "abbreviations": {"CpH": "cyclopentadiene, C5H6", "Cp": "cyclopentadienyl, C5H5"}, "about": "A calculated cycle of thermal atomic layer deposition (ALD), in growth on one face of the film itself, so it says nothing of nucleation on another material. Its values are calculated, and use a measurement only where they say so. The precursor and the process may never have been tried, and volatility wasn't calculated. * marks an adsorbed species, (g) a gas and (s) a solid. Formulas show which atoms are joined, and no multiple bonds.", "caveat": "In rev-vdW-DF2's tests of this slab with Cl, CO and an adatom, a finer k-mesh than the energies' moved an energy of adsorption by up to 0.01 eV (0.9%), a wider cell (where the site was the same) by 0.05 eV (3.9%), and more held layers by 0.03 eV (2.3%), where the percentages are of those energies' mean size. Large adsorbates in the wide cell also shift the top atoms sideways, by up to 0.5 Å, which those tests don't cover. ", "series": ["Thermal ALD on NiSi(010) with SiH4, in which the metal's precursor changes", "Thermal ALD on NiSi(010) from Ni(CH2CHCH2)Cp, in which the co-reactant changes", "Thermal ALD from Ni(CH2CHCH2)Cp and SiH4, in which the film or its face changes"], "conditions": "Ni(CH2CHCH2)Cp at 10 Pa for 2 s, then SiH4 at 100 Pa for 10 s, each followed by 5 s in vacuum.", "method": {"slab": "The slab was cut from the crystal at rev-vdW-DF2's lattice (a = 5.156, b = 3.364, c = 5.600 Å), and is 6.7 Å thick, with its lowest 40% of atoms held and Ni and Si outermost. In rev-vdW-DF2 its surface energy is 16% above that of the lowest face that was tried, (111), at chemical potentials midway between those of the film's equilibria with its two neighbouring solids.", "dft": "Plane-wave PAW DFT in our DFT code. Each adsorbed fragment and each step was calculated alone on a slab about 11 to 14 Å wide. Learned potentials proposed poses and paths, and rev-vdW-DF2 gave the structures and the adsorbates' harmonic vibrations. r²SCAN+rVV10, optB88-vdW and RPBE are single points on those. optB88-vdW is close kin to rev-vdW-DF2, so their agreement shows little. RPBE has no dispersion, and can leave a molecule unbound on those structures, which acts as a false barrier to its landing, so its kinetics means little for bulky precursors.", "network": "The steps were listed by rule: the loss of each ligand, the scissions of small fragments, chosen transfers of H and of ligands, and the ways to volatile products. A step outside that list may be faster. A metal complex or silane that any of our cycles doses is taken only in the pose in which it lands, even where a step makes it on the face. Some have a form that is lower by 0.2 to about 2 eV, so such a step can be far too slow. A larger ligand breaks down only by the one or two routes that a rough search with the learned potential PET-MAD found easiest, and takes H in one order. That choice matters: for one Ru precursor, adding other cycles' carbon fragments cut the growth 7 to 600 times, and the precursor's own deposition thousands of times.", "rates": "Harmonic transition-state theory, on the adsorbates' own modes less a saddle's lowest, with those under 50 cm⁻¹ raised to that, and ideal gases with their full entropy. There's no tunnelling, and equivalent paths count once. Diffusion and a molecule's landing in its adsorbed state are assumed to have no barrier. An atom joins or leaves a solid, with no barrier, as a bare adatom. On a flat face a lone one usually lies well above the solid, so the last ligand may leave more easily at a real step or island. A metal atom can also do so with one of the face's O, as at a kink, and in a further run with one halogen. Either can give etching, which may or may not be real. Where DFT's layers of a compound film's own elements, or of Al or Zn, gather into islands, atoms also pass straight between those and the solids, which can speed etching as well as growth, though a step's values are a lone adatom's. Other atoms first have to leave theirs.", "simulation": "Our own mean-field rate equations, with 15 sites a nm² and nothing fitted to measurements, ran from the clean face for up to 100 cycles. Residues can go on building up for thousands, so even a growth that isn't marked as still changing may later fall, or stop. By-products never return, one with a metal, Si or B but no C or H leaves no faster than its vapour pressure in that functional allows (where it isn't also a reactant, and the calculated solids and 100 Pa of O2 can make it up; RPBE's is often many powers of ten above the others', and can give false etching), and the face keeps its structure. In a cycle, residues stay on top and block the face, and a solid that their chemical potentials favour is only noted. The precursor was also run by itself, on the steps that all its cycles on this face share, and once more with its metal's carbides, nitrides, oxides and phosphides free to grow and one atomic layer of the film within reach. Any carbon of its own can also become graphite, with no barrier, in a third such run, and in no other. In those three its own O, and its N except on a nitride, are crowded as its other fragments are. No other solid has a surface of its own, so the model can miss the growth of an oxide that ends a real window. The cycles ended sooner only where they repeated exactly, or were very slow to integrate. Any others are marked as still changing if their deposit varied by over 5% plus 0.005 atoms a nm² in the last 30, unless they swing. A swing's mean can depend on the time steps. The metal and each calculated compound of the film's two elements can grow, with no barrier to nucleation or to mixing, though a bare metal atom reaches a compound only through its pure solid, and one atomic layer of the earlier film can react in each cycle, or in the whole of a reactant's run by itself. Many windows rest on that depth. Si or B that nothing takes up stays adsorbed, so its dose limits itself by assumption. Bare foreign adatoms that are under 1e-20 a site name no solid, unless the face also holds islands of them, or bare carbon chains.", "crowding": "A fragment's binding weakens as in DFT's layers of it, or of one with the same two or more atoms other than H, and steeply beyond the densest, which a small cell can make too sharp for a large ligand. Any other, and NH3, is raised by the layer's spreading pressure times its van der Waals footprint, and if it's volatile by at most its binding. Any attraction in DFT's layers is left out, unless single atoms gather into islands. A gas with a calculated vapour pressure counts as volatile above 1e-4 Pa, a sharp switch that can itself start or stop the growth. Only this cycle's own layers lend their curves, so another cycle on this face may crowd the same fragment differently. A molecule that may lie on top of the layer takes almost no room, so one that evaporates slowly can pile up past a layer. A metal complex's saddle is raised as its reactants are, and any other by the mean of its two sides. There are no hydrogen bonds between unlike species, so NH3 and H2O are hindered too much. In 5678 of our rev-vdW-DF2 calculations of a fragment or a saddle in a layer of another, made after this rule was chosen, the mean rise was 0.52 eV, and 0.80 eV by this rule, whose mean error was 0.50 eV (77% of the rises' mean size). 40% of those layers were of O, CO, Cl or F, and 75% on pure metals. A full layer can jam, since a step's products need their whole size in it, which can give a false lack of growth. Growth can be very sensitive to those sizes: making one residue 7% smaller cut one cycle's a hundredfold, and giving fragments that differ only in H their own sizes, in place of one, moved some onsets by over 200 K, in several functionals alike. The model also assumes that H crowds only H, that bare metal atoms crowd only each other, that a co-reactant's own O, N, halogen, Si, B, Al or Zn species crowd only each other (but for O beside a halide or oxide precursor), and that all the rest crowd each other. In DFT's layers those groups do crowd each other. The assumption stands in for a real layer's defects and for reactions on top of it, so the groups' amounts can add up to more than a real face holds. One further run has a single group. Where a layer was calculated in two cells, and its lone fragment binds more strongly in the wider one than in the narrower, that gain is left out, as is any smaller repulsion."}, "checks_against_measurements": ["This model missed our pass mark against published processes (70% of each outcome right, and temperatures within 50 K, better than guessing their median and 75% in order). So did an earlier version, whose cases guided its changes. It ran at its own doses, on flat faces, and is fitted to no case, but wasn't built blind to any. Growth counted, self-limited or not, at any temperature that the paper tried, unless one foreign solid stayed favoured. The figures are rev-vdW-DF2's. Its new cases are too few for a pass. Of 6 processes that grew the metal, it grew it in 3, but all of those are just old cases with one more dose. In 6 that grew an oxide or a nitride, it grew no metal, but nothing else either. For 7 precursors, its temperatures of decomposition were a mean 219 K from the published ones (42% of the absolute temperature; +162 K with its sign), or 120 K (23%; +40 K) if their carbon can become graphite, against 85 K for guessing their median. Many of the published ones are only upper bounds, and one is disputed. On the old cases, which are no test of the changes, it grew the metal in 19 of the 24 that did (RPBE in 4, and rev-vdW-DF2 in 2 if every adsorbate crowds every other), and wrongly in 3 of the 11 that didn't. It was off by 78 K (16%; +58 K) in 18 lowest reported temperatures of growth, against 47 K for guessing, and by 267 K (50%; +255 K) in 8 of decomposition, or 126 K (24%; +37 K) with graphite, against 86 K. Temperatures outside 50 to 650 °C count as those ends, and without graphite 9 of the 15 precursors didn't decompose below 650 °C. Most of the processes that grew the metal burn the ligands of Ru, Rh or Ir, and none confirms the model's growth from a chloride, or of a silicide or an aluminide.", "The model also missed our pass mark on published processes for Co, Cu, Ni, Pt, W and four nitrides, with no silicide or aluminide among them. They were listed beforehand, but the model was then changed after runs on closely related cycles, and a few weren't calculated. In rev-vdW-DF2 it grew the metal in 13 of 15 that did (7 if every adsorbate crowds every other, and 4 in RPBE), though two of those were only a Cu precursor's own decomposition. The count stayed at 13 until more of nitrogen's steps were added, which made it 14, but that came after these results had been seen, so the gain is no test. It grew the metal in just 2 of 12 more that had been set aside as poorer tests. It grew a conducting nitride in 2 of 10 that did, and only from 450 °C. Of 28 that gave an oxide, another nitride or nothing, it wrongly grew the conductor in 11 (4 with that crowding), and nothing in 14. With O₂ or O₃ as the only co-reactant, all 12 processes of Co, Cu, Ni and W really gave oxides, but it gave the metal in 7. It was off by a mean 122 K (23% of the absolute temperature; +89 K with its sign) in 11 lowest reported temperatures of growth, most of all on the nitrides, against 79 K for guessing their median. In 11 temperatures of decomposition, many only bounds and none on Cu or Ni, it was off by 264 K (51%; +264 K), or 135 K (26%; +84 K) with graphite, against 66 K. Those figures count as 650 °C the 2 that didn't grow below that, and the 7 that didn't decompose (1 with graphite).", "Against the tabulated enthalpies of 26 whole reactions of 12 precursors (halides, carbonyls and RuO₄), for each molecule of precursor, the mean absolute error was 1.57 eV (47% of the mean size) in rev-vdW-DF2, 1.59 (47%) in r²SCAN+rVV10, 1.94 (57%) in optB88-vdW and 1.76 (52%) in RPBE. Every one was too far uphill in every method, so the methods' spread doesn't show this error. VASP repeated three of them in all but RPBE, and was a further 0.05 to 0.36 eV uphill (2% to 13% of the error). In rev-vdW-DF2, 93 differences between them of over 0.3 eV (5.1 on average) were 15% off, and 95% had the right sign. So rev-vdW-DF2 missed our pass mark (0.5 eV and 15%). For 3 that burn two precursors' ligands, the mean absolute error was 5.53 eV (8.9% of the mean size) in rev-vdW-DF2, 4.46 (7.1%) in r²SCAN+rVV10, 5.67 (9.1%) in optB88-vdW and 4.88 (7.8%) in RPBE. So rev-vdW-DF2 missed our pass mark (the same).", "Against 15 barriers of small molecules on Ru, Rh, Ir and NiAl, derived from measurements (three are those of functionals that match molecular beams, one of them RPBE), the mean absolute error was 0.41 eV (46% of the mean size) in rev-vdW-DF2, 0.50 (55%) in r²SCAN+rVV10, 0.35 (39%) in optB88-vdW and 0.16 (18%) in RPBE. On average rev-vdW-DF2 put the 7 from the gas 0.56 eV (77%) too low, the 5 splittings on the surface 0.29 eV (31%) too low and the 3 recombinations 0.28 eV (22%) too high. In rev-vdW-DF2, 29 differences between them of over 0.2 eV (0.87 on average) were 58% off, and 86% had the right sign. So rev-vdW-DF2 missed our pass mark (0.2 eV and 25%, with differences under 50% off and 85% right in sign). RPBE met it. Trends between faces are barely tested. No measured case had a halogen, a precursor or a large ligand, or was on Mo or a silicide.", "Against 9 binding energies of H, O and small molecules on Ru, Rh and Ir, derived from measurements, the mean absolute error was 0.33 eV (29% of the mean size) in rev-vdW-DF2, 0.49 (43%) in r²SCAN+rVV10, 0.33 (29%) in optB88-vdW and 0.29 (25%) in RPBE. In rev-vdW-DF2, all of them were too strong. RPBE's error is mostly that of NH₃ and two alkanes, which it binds too weakly or not at all. In rev-vdW-DF2, 7 differences between them of over 0.2 eV (0.61 on average) were 25% off, and 100% had the right sign. So rev-vdW-DF2 missed our pass mark (0.2 eV and 25%, with differences under 50% off and 85% right in sign). Trends between faces are barely tested. No measured case had a halogen, a precursor or a large ligand, or was on Mo or a compound."], "this_network": {"fragments": 70, "steps": {"with a saddle": 94, "with an estimated top": 2}, "layers": 13}, "how_steps_are_given": "Each functional's list is the reaction energy and the barrier (electronic, in eV), and log10 of the rate constant per second at 200, 300 and 400 °C. All are for the bare face, and count from reactants that lie apart, so crowding changes them. A rate is the constant times each reactant's coverage, and a landing's is for one site at its dose's pressure. The bonds and the prefactor are rev-vdW-DF2's, and the prefactor goes with the electronic barrier at 300 °C. The lists of fastest steps rank only scissions, chosen transfers and desorption, and not additions or most other reverse steps, which may be faster.", "cycle": {"simulation": "rev-vdW-DF2's at 75 °C", "outcome": "self-limited growth, off the film's composition, with solid SiC favoured", "its last cycle's balance for each Ni atom, to two figures, without traces but with side reactions, which an endless supply of gas can make huge": "Ni(CH2CHCH2)Cp(g) + 2.6 SiH4(g) → NiSi2(s) + CpH(g) + 0.6 SiH3CH2CHCH2(g) + 0.39 CH3CHCH2(g) + 3.6 H2(g)", "doubt": "For its gases to leave at 75 °C, the model's crowding has to weaken their binding: SiH3CH2CHCH2's by at least 1.2 eV. On a real face they may stay, or react in another way.", "route": "One closed route along that cycle's net flows, for one unit of NiSi2. Others run beside it, so its net reaction needn't be the balance.", "net": {"reaction": "Ni(CH2CHCH2)Cp(g) + 3 SiH4(g) → NiSi2(s) + CpH(g) + SiH3CH2CHCH2(g) + 4 H2(g)", "electronic energy, and free energy at 200, 300 and 400 °C with each gas at 1 bar, in eV": {"rev-vdW-DF2": [-2.21, -3.31, -3.54, -3.77], "r²SCAN+rVV10": [-2.18, -3.28, -3.51, -3.74], "optB88-vdW": [-1.94, -3.04, -3.27, -3.5], "RPBE": [-1.72, -2.82, -3.05, -3.28]}, "agreement": "The functionals agree on the sign at 300 °C, where they differ by up to 0.49 eV, or 15% of its mean size.", "by_other_methods": {"about": "Enthalpy at 298 K, partly from measurement. The gases and the solid's free atoms are in each method, in Gaussians, with rev-vdW-DF2's vibrations. The atoms condense by their elements' measured enthalpies of sublimation (CRC Handbook, 2000), and a compound forms from its elements in rev-vdW-DF2. It has no spin–orbit coupling, whose lowering of a heavy atom would put deposition further downhill. No rate or simulation uses it. Against the tabulated enthalpies of 12 reductions of gaseous halides and oxides by H₂, the mean absolute error was 0.46 eV (20% of the mean size) in ωB97M-V, 0.55 (23%) in ωB97M(2) and 0.35 (15%) in CCSD(T). So ωB97M-V missed our pass mark (0.5 eV and 15%). On the 26 reactions by which the slabs' methods were checked, the mean absolute error was 0.72 eV (21% of the mean size) in ωB97M-V, 0.85 (25%) in ωB97M(2) and 0.32 (9.4%) in CCSD(T). On the 3 that burn ligands, the mean absolute error was 1.68 eV (2.7% of the mean size) in ωB97M-V, 1.68 (2.7%) in ωB97M(2) and 0.32 (2.1%) in CCSD(T) (on the 1 that gave a value). No scored case had Rh or Ir. The double hybrid ωB97M(2) can break down on Ni and Co complexes: it gives 4.0 eV for Ni(CO)4 → Ni + 4 CO, over twice CCSD(T)'s 1.9. No scored case had Co.", "enthalpy_at_25_°C_eV": {"CCSD(T)": -1.95, "ωB97M-V": -2.77, "ωB97M(2)": -0.82}}}, "doses": [{"dose": "Ni(CH2CHCH2)Cp", "sum": "Ni(CH2CHCH2)Cp(g) + 3 Si* + H* → NiSi2(s) + CpH(g) + SiCH2CHCH2*", "steps": [{"step": "Ni(CH2CHCH2)Cp(g) → Ni(CH2CHCH2)(Cp)*", "rev-vdW-DF2": [-2.67, 0.0, 3.8, 3.8, 3.7], "r²SCAN+rVV10": [-3.09, 0.0, 3.8, 3.8, 3.7], "optB88-vdW": [-2.57, 0.0, 3.8, 3.8, 3.7], "RPBE": [-0.62, 0.0, 3.8, 2.9, 2.2]}, {"step": "Ni(CH2CHCH2)(Cp)* → Ni(CH2CHCH2)* + (Cp)*", "rev-vdW-DF2": [-1.76, 0.19, 10.8, 11.1, 11.4], "r²SCAN+rVV10": [-1.99, 0.25, 10.1, 10.6, 10.9], "optB88-vdW": [-1.74, 0.17, 11.0, 11.3, 11.5], "RPBE": [-1.98, 0.16, 11.1, 11.4, 11.6], "bonds_at_the_saddle": "Ni–C 2.44 Å", "log10_prefactor": 12.8}, {"step": "(Cp)* + H* → CpH*", "rev-vdW-DF2": [-0.05, 0.89, 4.3, 6.0, 7.1], "r²SCAN+rVV10": [0.06, 1.03, 2.9, 4.8, 6.1], "optB88-vdW": [-0.06, 0.88, 4.4, 6.0, 7.2], "RPBE": [-0.05, 0.88, 4.5, 6.1, 7.2], "bonds_at_the_saddle": "C–H 1.70 Å", "log10_prefactor": 13.8}, {"step": "CpH* → CpH(g)", "rev-vdW-DF2": [2.32, 2.32, -5.2, -1.1, 1.8], "r²SCAN+rVV10": [2.72, 2.72, -9.6, -4.6, -1.2], "optB88-vdW": [2.23, 2.23, -4.3, -0.3, 2.5], "RPBE": [1.05, 1.05, 8.3, 10.1, 11.4], "log10_prefactor": 19.3}, {"step": "Ni(CH2CHCH2)* → Ni* + CH2CHCH2*", "note": "Its top isn't a converged saddle, but is held where a learned potential's was.", "rev-vdW-DF2": [-0.03, 0.75, 5.2, 6.6, 7.6], "r²SCAN+rVV10": [-0.14, 0.86, 4.0, 5.6, 6.8], "optB88-vdW": [0.0, 0.67, 6.0, 7.3, 8.1], "RPBE": [0.07, 0.65, 6.2, 7.5, 8.3], "log10_prefactor": 13.2}, {"step": "CH2CHCH2* + Si* → SiCH2CHCH2*", "rev-vdW-DF2": [0.09, 0.71, 5.9, 7.4, 8.4], "r²SCAN+rVV10": [0.19, 0.95, 3.4, 5.3, 6.6], "optB88-vdW": [0.03, 0.64, 6.8, 8.1, 9.0], "RPBE": [0.09, 0.5, 8.3, 9.3, 10.0], "bonds_at_the_saddle": "C–Si 2.65 Å", "log10_prefactor": 13.7}, {"step": "Ni* → Ni(s)", "reaction_energy_eV": {"rev-vdW-DF2": 0.43, "r²SCAN+rVV10": 0.46, "optB88-vdW": 0.39, "RPBE": 0.47}}, {"step": "1/2 Ni(s) + Si* → 1/2 NiSi2(s)", "times": "2", "reaction_energy_eV": {"rev-vdW-DF2": -0.22, "r²SCAN+rVV10": -0.22, "optB88-vdW": -0.22, "RPBE": -0.21}}]}, {"dose": "SiH4", "sum": "SiCH2CHCH2* + 3 SiH4(g) → SiH3CH2CHCH2(g) + 4 H2(g) + 3 Si* + H*", "steps": [{"step": "SiH4(g) → SiH4*", "times": "3", "rev-vdW-DF2": [-0.81, 0.0, 5.2, 5.1, 5.1], "r²SCAN+rVV10": [-0.99, 0.0, 5.2, 5.1, 5.1], "optB88-vdW": [-0.69, 0.0, 5.2, 5.1, 5.1], "RPBE": [-0.23, 0.0, 4.2, 3.9, 3.8]}, {"step": "SiH4* → SiH3* + H*", "times": "3", "rev-vdW-DF2": [-0.53, 0.13, 12.1, 12.3, 12.4], "r²SCAN+rVV10": [-0.65, 0.18, 11.6, 11.9, 12.1], "optB88-vdW": [-0.56, 0.14, 12.0, 12.2, 12.4], "RPBE": [-0.51, 0.16, 11.8, 12.0, 12.2], "bonds_at_the_saddle": "Si–H 2.22 Å", "log10_prefactor": 13.5}, {"step": "SiH3* → SiH2* + H*", "times": "3", "rev-vdW-DF2": [-0.71, 8.7, 9.4, 9.8], "r²SCAN+rVV10": [-0.95, 0.38, 9.1, 9.7, 10.1], "optB88-vdW": [-0.67, 0.48, 8.0, 8.8, 9.3], "RPBE": [-0.66, 0.47, 8.0, 8.8, 9.4], "bonds_at_the_saddle": "Si–H 2.10 Å", "log10_prefactor": 13.0}, {"step": "SiH2* → SiH* + H*", "times": "3", "rev-vdW-DF2": [-0.16, 0.15, 11.5, 11.7, 11.9], "r²SCAN+rVV10": [-0.13, 0.18, 11.1, 11.4, 11.6], "optB88-vdW": [-0.15, 0.17, 11.3, 11.5, 11.7], "RPBE": [-0.17, 0.16, 11.4, 11.6, 11.8], "bonds_at_the_saddle": "Si–H 1.89 Å", "log10_prefactor": 13.0}, {"step": "SiH* → Si* + H*", "times": "3", "rev-vdW-DF2": [-0.1, 0.12, 11.7, 11.8, 12.0], "r²SCAN+rVV10": [-0.2, 0.1, 11.9, 12.0, 12.1], "optB88-vdW": [-0.05, 0.16, 11.3, 11.5, 11.7], "RPBE": [-0.04, 0.22, 10.6, 10.9, 11.2], "bonds_at_the_saddle": "Si–H 1.96 Å", "log10_prefactor": 12.9}, {"step": "SiCH2CHCH2* + H* → SiHCH2CHCH2*", "rev-vdW-DF2": [0.0, 0.57, 7.7, 8.6, 9.3], "r²SCAN+rVV10": [0.06, 0.67, 6.6, 7.7, 8.5], "optB88-vdW": [-0.05, 0.6, 7.3, 8.3, 9.0], "RPBE": [-0.07, 0.56, 7.7, 8.6, 9.3], "bonds_at_the_saddle": "Si–H 1.82 Å", "log10_prefactor": 13.6}, {"step": "SiHCH2CHCH2* + H* → SiH2CH2CHCH2*", "rev-vdW-DF2": [0.18, 0.42, 8.8, 9.6, 10.1], "r²SCAN+rVV10": [0.28, 0.53, 7.6, 8.6, 9.2], "optB88-vdW": [0.22, 0.49, 8.1, 9.0, 9.6], "RPBE": [0.21, 0.45, 8.5, 9.3, 9.9], "bonds_at_the_saddle": "Si–H 2.52 Å", "log10_prefactor": 13.3}, {"step": "SiH2CH2CHCH2* + H* → SiH3CH2CHCH2*", "rev-vdW-DF2": [0.35, 0.47, 8.7, 9.6, 10.1], "r²SCAN+rVV10": [0.43, 0.61, 7.3, 8.4, 9.1], "optB88-vdW": [0.37, 0.49, 8.5, 9.4, 10.0], "RPBE": [0.3, 0.44, 9.1, 9.8, 10.4], "bonds_at_the_saddle": "Si–H 2.32 Å", "log10_prefactor": 13.7}, {"step": "SiH3CH2CHCH2* → SiH3CH2CHCH2(g)", "rev-vdW-DF2": [2.68, 2.68, -8.5, -3.5, 0.0], "r²SCAN+rVV10": [3.19, 3.19, -13.9, -8.0, -3.8], "optB88-vdW": [2.5, 2.5, -6.5, -1.9, 1.3], "RPBE": [1.39, 1.39, 5.3, 7.9, 9.7], "log10_prefactor": 20.1}, {"step": "2 H* → H2*", "times": "4", "rev-vdW-DF2": [0.8, 1.15, 1.7, 3.8, 5.2], "r²SCAN+rVV10": [1.01, 1.35, -0.4, 2.0, 3.7], "optB88-vdW": [0.84, 1.24, 0.8, 3.0, 4.6], "RPBE": [0.77, 1.17, 1.5, 3.6, 5.1], "bonds_at_the_saddle": "H–H 1.38 Å", "log10_prefactor": 13.9}, {"step": "H2* → H2(g)", "times": "4", "rev-vdW-DF2": [0.1, 0.1, 13.0, 13.1, 13.1], "r²SCAN+rVV10": [0.2, 0.2, 13.0, 13.1, 13.1], "optB88-vdW": [0.05, 0.05, 13.0, 13.1, 13.1], "RPBE": [-0.11, 0.0, 13.0, 13.1, 13.1], "log10_prefactor": 13.9}]}]}, "competing_reactions": {"fastest_steps_of_each_reactant_and_ligand": {"Ni(CH2CHCH2)(Cp)*": [{"step": "Ni(CH2CHCH2)(Cp)* → Ni(Cp)* + CH2CHCH2*", "rev-vdW-DF2": [-1.55, 0.01, 12.4, 12.5, 12.5], "r²SCAN+rVV10": [-1.79, 0.03, 12.2, 12.3, 12.3], "optB88-vdW": [-1.48, 0.02, 12.4, 12.4, 12.4], "RPBE": [-1.71, 0.03, 12.3, 12.3, 12.4], "bonds_at_the_saddle": "Ni–C 2.14 Å", "log10_prefactor": 12.6}, {"step": "Ni(CH2CHCH2)(Cp)* → Ni(CH2CHCH2)* + (Cp)*", "values": "as above"}, {"step": "Ni(CH2CHCH2)(Cp)* → Ni(CH2CHCH)(Cp)* + H*", "rev-vdW-DF2": [-0.61, 5.1, 6.5, 7.5], "r²SCAN+rVV10": [-0.8, 0.96, 4.5, 6.1, 7.2], "optB88-vdW": [-0.57, 0.86, 5.6, 6.9, 7.9], "RPBE": [-0.58, 0.82, 6.0, 7.2, 8.2], "bonds_at_the_saddle": "C–H 1.49 Å", "log10_prefactor": 14.5}, {"step": "Ni(CH2CHCH2)(Cp)* → Ni(CH2CHCH2)Cp(g)", "rev-vdW-DF2": [2.67, 2.67, -9.0, -4.1, -0.7], "r²SCAN+rVV10": [3.09, 3.09, -13.6, -7.9, -3.9], "optB88-vdW": [2.57, 2.57, -7.9, -3.2, 0.1], "RPBE": [0.62, 0.62, 12.8, 13.1, 13.1], "log10_prefactor": 19.3}], "SiH4*": [{"step": "SiH4* → SiH3* + H*", "values": "as above"}, {"step": "SiH4* → SiH4(g)", "rev-vdW-DF2": [0.81, 0.81, 7.8, 9.2, 10.1], "r²SCAN+rVV10": [0.99, 0.99, 5.8, 7.6, 8.8], "optB88-vdW": [0.69, 0.69, 9.0, 10.2, 11.0], "RPBE": [0.23, 0.23, 13.0, 13.1, 13.1], "log10_prefactor": 16.2}], "CH2CHCH2*": [{"step": "CH2CHCH2* → CH2CHCH* + H*", "rev-vdW-DF2": [0.11, 0.71, 6.5, 7.6, 8.4], "r²SCAN+rVV10": [0.05, 0.76, 5.9, 7.2, 8.0], "optB88-vdW": [0.09, 0.76, 5.9, 7.2, 8.1], "RPBE": [0.17, 0.8, 5.5, 6.8, 7.7], "bonds_at_the_saddle": "C–H 1.73 Å", "log10_prefactor": 13.8}], "(Cp)*": [{"step": "(Cp)* → CHCHCHCHCH*", "rev-vdW-DF2": [0.39, 1.22, 0.6, 2.7, 4.3], "r²SCAN+rVV10": [0.46, 1.29, -0.2, 2.1, 3.8], "optB88-vdW": [0.3, 1.26, 0.2, 2.4, 4.0], "RPBE": [0.48, 1.32, -0.5, 1.9, 3.6], "bonds_at_the_saddle": "C–C 2.10 Å", "log10_prefactor": 13.5}, {"step": "(Cp)* → cyclo[CCHCHCHCH]* + H*", "rev-vdW-DF2": [0.31, 1.56, -0.6, 2.1, 3.9], "r²SCAN+rVV10": [0.28, 1.74, -2.5, 0.5, 2.6], "optB88-vdW": [0.25, 1.51, 0.0, 2.5, 4.3], "RPBE": [0.3, 1.42, 0.9, 3.3, 5.0], "bonds_at_the_saddle": "C–H 1.56 Å", "log10_prefactor": 15.8}]}, "the_precursor_alone": {"about": "One dose and purge of the precursor on the clean face at 400 °C, in rev-vdW-DF2's simulation.", "gases_given_off_less_taken_up_per_nm2": {"C2H2(g)": 43, "Ni(CH2CHCH2)Cp(g)": -37, "CpH(g)": 36, "H2(g)": 16, "C2H4(g)": 4.4, "CH3CHCH2(g)": 0.54, "CH2CHCCH(g)": 0.27}, "left_on_each_nm2": {"Ni*": 7.0, "CHCHCHC*": 4.0, "C2*": 0.14}, "one_of_its_routes": "Ni(CH2CHCH2)Cp(g) → Ni* + CpH(g) + 3/2 C2H2(g) + 1/2 H2(g)", "steps": [{"step": "Ni(CH2CHCH2)Cp(g) → Ni(CH2CHCH2)(Cp)*", "values": "as above"}, {"step": "Ni(CH2CHCH2)(Cp)* → Ni(Cp)* + CH2CHCH2*", "values": "as above"}, {"step": "CH2CHCH2* → CH2CHCH* + H*", "values": "as above"}, {"step": "CH2CHCH* → CHCHCH* + H*", "rev-vdW-DF2": [0.12, 1.03, 4.0, 5.7, 6.9], "r²SCAN+rVV10": [0.06, 1.09, 3.4, 5.2, 6.5], "optB88-vdW": [0.13, 1.01, 4.2, 5.9, 7.1], "RPBE": [0.14, 0.97, 4.6, 6.2, 7.4], "bonds_at_the_saddle": "C–H 1.59 Å", "log10_prefactor": 14.8}, {"step": "CHCHCH* → C2H2* + CH*", "rev-vdW-DF2": [-0.1, 0.92, 3.7, 5.4, 6.5], "r²SCAN+rVV10": [-0.22, 0.98, 3.1, 4.9, 6.1], "optB88-vdW": [-0.13, 0.94, 3.5, 5.2, 6.4], "RPBE": [-0.09, 0.97, 3.2, 4.9, 6.1], "bonds_at_the_saddle": "C–C 2.10 Å", "log10_prefactor": 13.4}, {"step": "CH* → C* + H*", "times": "1/2", "rev-vdW-DF2": [0.46, 0.96, 3.9, 5.5, 6.7], "r²SCAN+rVV10": [0.38, 1.01, 3.4, 5.1, 6.3], "optB88-vdW": [0.47, 1.04, 3.1, 4.9, 6.1], "RPBE": [0.55, 1.08, 2.7, 4.5, 5.8], "bonds_at_the_saddle": "C–H 1.78 Å", "log10_prefactor": 14.0}, {"step": "Ni(Cp)* + H* → Ni* + CpH*", "note": "Its top is the highest of several saddles.", "rev-vdW-DF2": [-0.29, 0.87, 3.7, 5.3, 6.4], "r²SCAN+rVV10": [-0.28, 0.99, 2.4, 4.2, 5.5], "optB88-vdW": [-0.32, 0.94, 2.9, 4.6, 5.8], "RPBE": [-0.25, 0.86, 3.8, 5.4, 6.5], "bonds_at_the_saddle": "Ni–C 2.03 Å, C–H 1.43 Å", "log10_prefactor": 12.9}, {"step": "CpH* → CpH(g)", "values": "as above"}, {"step": "CH* + C* → CHC*", "times": "1/2", "rev-vdW-DF2": [0.16, 0.99, 2.4, 4.2, 5.5], "r²SCAN+rVV10": [0.34, 1.16, 0.6, 2.7, 4.3], "optB88-vdW": [0.18, 1.04, 1.9, 3.8, 5.2], "RPBE": [0.11, 0.99, 2.4, 4.2, 5.5], "bonds_at_the_saddle": "C–C 2.25 Å", "log10_prefactor": 12.9}, {"step": "CHC* + H* → C2H2*", "times": "1/2", "rev-vdW-DF2": [-0.63, 0.82, 4.8, 6.3, 7.3], "r²SCAN+rVV10": [-0.63, 0.92, 3.8, 5.5, 6.6], "optB88-vdW": [-0.65, 0.9, 4.1, 5.7, 6.8], "RPBE": [-0.74, 0.81, 5.0, 6.5, 7.5], "bonds_at_the_saddle": "C–H 1.59 Å", "log10_prefactor": 13.6}, {"step": "C2H2* → C2H2(g)", "times": "3/2", "rev-vdW-DF2": [2.76, 2.76, -11.5, -6.5, -3.0], "r²SCAN+rVV10": [3.11, 3.11, -15.3, -9.6, -5.7], "optB88-vdW": [2.69, 2.69, -10.7, -5.9, -2.5], "RPBE": [2.14, 2.14, -4.9, -1.1, 1.6], "log10_prefactor": 17.8}, {"step": "2 H* → H2*", "times": "1/2", "values": "as above"}, {"step": "H2* → H2(g)", "times": "1/2", "values": "as above"}]}, "by_thermodynamics": {"about": "Each reactant's most favourable overall reaction by itself or with the film, whatever its rate, among the calculated solids and this network's gases, by rev-vdW-DF2's free energy at 300 °C.", "Ni(CH2CHCH2)Cp": {"reaction": "17 NiSi(s) + Ni(CH2CHCH2)Cp(g) → 9 Ni2Si(s) + 8 SiC(s) + 5 H2(g)", "electronic energy, and free energy at 200, 300 and 400 °C with each gas at 1 bar, in eV": {"rev-vdW-DF2": [-3.74, -6.49, -6.87, -7.23], "r²SCAN+rVV10": [-4.73, -7.48, -7.86, -8.22], "optB88-vdW": [-4.34, -7.09, -7.47, -7.83], "RPBE": [-1.29, -4.03, -4.41, -4.77]}, "agreement": "The functionals agree on the sign at 300 °C, where they differ by up to 3.45 eV, or 52% of its mean size."}, "SiH4": {"reaction": "NiSi(s) + SiH4(g) → NiSi2(s) + 2 H2(g)", "electronic energy, and free energy at 200, 300 and 400 °C with each gas at 1 bar, in eV": {"rev-vdW-DF2": [-0.23, -0.75, -0.85, -0.95], "r²SCAN+rVV10": [-0.29, -0.81, -1.01], "optB88-vdW": [-0.08, -0.61, -0.7, -0.8], "RPBE": [-0.02, -0.54, -0.64, -0.74]}}}, "decomposition_in_the_gas": {"method": "Single points in Gaussian bases in our DFT code, on PBE0-D3(BJ) structures, for the single steps that a search with the learned potential OrbMol-v2 found likeliest. Saddles have transition-state theory's rates, and bonds that break without one a ceiling, from rejoining at every collision. The rates are for 10 Pa of the vapour in 100 Pa of N2, and are forward ones alone, so less is lost where the products rejoin. Surfaces, chains and routes of several steps aren't counted, and can be far faster. Against 5 measured rates of silanes' and aluminium alkyls' eliminations at high pressure, the rates were off by a mean factor of 18.1 in ωB97M-V, 19.8 in PBE0-D3(BJ) and 86.0 in r²SCAN-D4. As free-energy barriers, in ωB97M-V, 8 differences between them of over 0.2 eV (0.68 on average) were 29% off, and 100% had the right sign. So ωB97M-V missed our pass mark (tenfold, with differences under 50% off and 85% right in sign). No transition metal's rate was checked, nor the slowing at low pressure. These rates aren't in the simulation.", "Ni(CH2CHCH2)Cp": {"fastest_at_400_°C": "Ni(CH2CHCH2)Cp → NiHCp + CH2CCH2", "doubts": ["Some of these results are doubtful; see the notes after them."], "log10 of a ceiling on the calculated channels' forward rate per second at 200, 300 and 400 °C": {"ωB97M-V": [-7.3, -2.6, 0.7], "PBE0-D3(BJ)": [-8.6, -3.6, -0.2], "r²SCAN-D4": [-12.4, -6.8, -2.9], "ωB97M(2)": [-23.1, -15.6, -10.4], "CCSD(T)": [-15.0, -8.9, -4.7]}, "notes_on_the_results": {"doubts": ["The fastest channel, Ni(CH2CHCH2)Cp → NiHCp + CH2CCH2, needs a change of spin, so its real rate may be lower by many powers of ten.", "ωB97M-V's energy of Ni(CH2CHCH2)Cp → NiHCp + CH2CCH2 is 70 kJ/mol below CCSD(T)'s 337 (both electronic), so the main value is unsure.", "The energy of Ni(CH2CHCH2)Cp → NiHCp + CH2CCH2 by ωB97M(2) lies 97 kJ/mol outside the other functionals' 267 to 313 (all electronic). Either side may be wrong."]}}, "SiH4": {"fastest_at_400_°C": "SiH4 → SiH2 + H2", "doubts": ["This molecule is one of the check's. At 837 °C and high pressure, ωB97M-V's rate for single molecules is 7.4 times too slow."], "log10 of the calculated channels' forward rate per second at 200, 300 and 400 °C": {"ωB97M-V": [-13.9, -9.4, -6.3], "PBE0-D3(BJ)": [-14.8, -10.2, -6.9], "r²SCAN-D4": [-15.2, -10.5, -7.2], "ωB97M(2)": [-14.9, -10.2, -7.0], "CCSD(T)": [-14.4, -9.8, -6.7]}}}}, "simulated_growth": {"about": "Simulated every 25 °C. Growth is the metal's atoms a nm² in the last cycle, and counts from 0.15. It's unlimited, as in chemical vapour deposition, if it's over 30 or if a dose of the precursor by itself still deposits over a quarter as much after 200 to 1,900 s of it, on the shared steps, which lack any traps or routes that this cycle's add. That deposit may then still be changing, by tenfold or more. What one reactant deposits otherwise is named at about that share, and etching is a net loss of the metal. Such rates assume an endless supply of gas. Self-limited growth needn't be saturated, since the cycle may clear the residues that stop a reactant by itself. A window is where growth is self-limited, the metal's share of the deposit is within 9 at.% of the film's, the precursor doesn't go on depositing with its residues, and no foreign solid is named. One is named only if it's favoured at the end of every dose (in unlimited growth, of the precursor's), among the elements and the incomplete set of compounds, nearly all binary, that were calculated. The face also has to hold over one atom a nm² of each of its foreign elements, even if only in whole ligands, so a solid may be favoured within a window too. Of several, the one that gains most for each of its atoms is named, though another may be more stable. Where the cycles swing, and no solid passes that test in all of them, one that passes it in over half of them is named. Wherever growth passed those tests as self-limited, up to five cycles were also run with the precursor's dose 100 times as long, and likewise with that of any co-reactant with Al or Zn. The precursor's part of a deposit is its metal, and that co-reactant's is all the rest. Unless that part was then under 4.5 atoms a nm², or under 7.5 times the usual growth, whole runs followed with the dose 10 and 100 times as long, and one that swings gives its mean. A rise from one length to the next is steep if each usual dose's length adds over 0.15 atoms a nm², and over a quarter of the usual growth. Growth doesn't count as self-limited where that part passes 45 atoms a nm² (80 for the precursor on a metal, with a co-reactant of Si or B, or with one of Al or Zn where the precursor alone deposits under 0.15) with or after a steep rise, even if it then levels off. Where the hundredfold dose gave under 45, but over 13.5 and over 22.5 times the usual growth, a dose 1,000 times as long was run too, which counts only if its own rise is steep. All those runs start from the clean face, which a longer dose can poison sooner, so a rise can be missed. The amounts are given up to 400 °C, and not for the further runs. All four functionals put every checked deposition from a halide, a carbonyl or RuO4 too far uphill, by about half of its enthalpy's mean size, so a lack of growth, or etching, may be false even where they agree.", "doubt": "Any metal from the precursor by itself grows at this compound face's rates, though it would soon cover the face, so such growth may be false. As the precursor lands, a ligand already lets go of much of its hold on the metal, so its binding includes that, and its first barriers aren't those of the whole molecule. Whether a search finds such a form is partly chance, and can make similar precursors' binding differ by over 2 eV. The precursor's carbon has no sink in the model's main runs, so any that stays shuts the face, and limits the growth by assumption. A lack of deposition by the precursor alone, or a window's upper end, is therefore no sign that it's stable. In the other limit, if its carbon can also become graphite with no barrier, which may be too easy, the precursor alone first goes on depositing at 175 °C in rev-vdW-DF2. Only bare C atoms and chains become graphite, so any other fragments can jam the face, and delay that by over 100 K. Growth counts as self-limited at 475 °C in RPBE, though it's unlimited at a lower temperature. Only thresholds tell the two apart, so it may still rise in step with the dose. Near or below the simulated amounts of Ni*, DFT's layers rebuild the face or react, so their saturation is unsure, and a real face may go on reacting. Whether rev-vdW-DF2 has a window rests on which adsorbates are assumed to crowd each other.", "rev-vdW-DF2": {"outcomes": {"50 °C": "self-limited growth, off the film's composition", "75 to 100 °C": "self-limited growth, off the film's composition, with solid SiC favoured", "125 to 150 °C": "no growth of NiSi, with solid C favoured", "175 °C": "no growth of NiSi, with solid SiC favoured", "200 °C": "no growth of NiSi, with solid C favoured", "225 to 425 °C": "no growth of NiSi, with solid SiC favoured", "450 to 500 °C": "self-limited growth, off the film's composition, with solid C favoured", "525 to 600 °C": "unlimited growth, off the film's composition, with solid C favoured", "625 to 650 °C": "unlimited growth, off the film's composition, with solid C favoured; a dose converts or removes nearly all of the main solid within reach, so the amounts may depend on that assumed depth"}, "°C": [100, 150, 200, 250, 300, 350, 400], "Ni in a cycle": [2.0, 0.011, 0.026, 0.035, 0.13, 0, 0], "Si in a cycle": [4.1, 0.021, 0.052, 0.07, 0.27, 0, 0], "Ni from the precursor alone, with no sink for its carbon": [0.0054, 0.0098, 0.016, 0.0076, 0.018, 0, 0], "Ni from the precursor alone, if its residues can form solids, and its carbon graphite, with no barrier": [0.0054, 0.047, 3.5, 6.6, 7.5, 0, 0], "still_changing_in_the_last_cycle": "75 to 100 and 175 to 325 °C", "earlier_cycles_that_did_grow_where_the_last_doesn't,_if_ten_or_more": {"125 °C": 19, "200 °C": 31, "225 °C": 15, "250 °C": 16, "275 °C": 48, "300 °C": 82, "325 °C": 10}, "where_the_layer_swings_from_cycle_to_cycle_so_that_the_last_ones'_mean_is_given": "450 °C", "C left in broken ligands by its first dose": [20, 23, 22, 13, 22, 18, 16]}, "r²SCAN+rVV10": {"outcomes": {"50 to 75 °C": "self-limited growth, off the film's composition", "100 to 125 °C": "self-limited growth, off the film's composition, with solid SiC favoured", "150 to 175 °C": "no growth of NiSi, with solid C favoured", "200 to 275 °C": "no growth of NiSi, with solid SiC favoured", "300 to 350 °C": "self-limited growth, off the film's composition, with solid SiC favoured", "375 to 450 °C": "no growth of NiSi, with solid SiC favoured", "475 to 500 °C": "self-limited growth, off the film's composition, with solid SiC favoured", "525 to 575 °C": "self-limited growth, off the film's composition, with solid C favoured", "600 °C": "unlimited growth, off the film's composition, with solid C favoured", "625 to 650 °C": "unlimited growth, off the film's composition, with solid C favoured; the precursor by itself deposits more if its residues can form Ni3C (which is unstable to its elements at 300 °C, and so stands for an impure film)"}, "°C": [100, 150, 200, 250, 300, 350, 400], "Ni in a cycle": [5.3, 0, 0.023, 0.044, 0.16, 0.62, 0], "Si in a cycle": [11, 0, 0.046, 0.087, 0.32, 1.2, 0], "Ni from the precursor alone, with no sink for its carbon": [0, 0.02, 0.017, 0.025, 0.025, 0.021, 0], "the same if its residues can form solids": [0, 0.021, 0.025, 0.028, 0.11, 0.0062, 0], "Ni from the precursor alone, if its residues can form solids, and its carbon graphite, with no barrier": [0, 0.013, 0.27, 3.5, 7.1, 0, 390], "atoms a nm² in a cycle with longer doses of Ni(CH2CHCH2)Cp": {"300 °C, where a longer dose's amounts are still changing": {"times as long": [1, 10, 100], "Ni": [0.16, 0.69, 0.48], "Si": [0.32, 1.4, 0.96]}, "325 °C, where a longer dose's amounts are still changing": {"times as long": [1, 10, 100], "Ni": [0.46, 0.13, 0.0074], "Si": [0.92, 0.25, 0.015]}, "350 °C, where a longer dose's amounts are still changing": {"times as long": [1, 10, 100], "Ni": [0.62, 0, 0], "Si": [1.2, 0.0072, 0]}}, "still_changing_in_the_last_cycle": "125, 225 to 275 and 325 to 375 °C", "earlier_cycles_that_did_grow_where_the_last_doesn't,_if_ten_or_more": {"150 °C": 23, "225 °C": 69, "250 °C": 40, "275 °C": 30, "375 °C": 80, "400 °C": 30}, "C left in broken ligands by its first dose": [16, 22, 21, 22, 14, 26, 23]}, "optB88-vdW": {"outcomes": {"50 °C": "self-limited growth", "75 °C": "self-limited growth, with solid SiC favoured", "100 to 125 °C": "self-limited growth, off the film's composition, with solid SiC favoured", "150 °C": "self-limited growth, off the film's composition, with solid C favoured", "175 °C": "no growth of NiSi, with solid C favoured", "200 to 275 °C": "no growth of NiSi, with solid SiC favoured", "300 °C": "self-limited growth, off the film's composition, with solid SiC favoured", "325 to 425 °C": "no growth of NiSi, with solid SiC favoured", "450 to 475 °C": "self-limited growth, off the film's composition, with solid C favoured; a dose converts or removes nearly all of the main solid within reach, so the amounts may depend on that assumed depth", "500 to 525 °C": "unlimited growth, off the film's composition, with solid C favoured; a dose converts or removes nearly all of the main solid within reach, so the amounts may depend on that assumed depth", "550 to 650 °C": "unlimited growth, off the film's composition, with solid C favoured; a dose converts or removes nearly all of the main solid within reach, so the amounts may depend on that assumed depth; the precursor by itself deposits more if its residues can form Ni3C (which is unstable to its elements at 300 °C, and so stands for an impure film)"}, "°C": [100, 150, 200, 250, 300, 350, 400], "Ni in a cycle": [6.9, 0.57, 0.14, 0.052, 0.35, 0, 0], "Si in a cycle": [14, 1.1, 0.28, 0.1, 0.7, 0, 0], "Ni from the precursor alone, with no sink for its carbon": [0.012, 0, 0.021, 0.016, 0.044, 0.026, 0], "the same if its residues can form solids": [0.012, 0.02, 0.083, 0.033, 0.046, 0, 0], "Ni from the precursor alone, if its residues can form solids, and its carbon graphite, with no barrier": [0.012, 0.025, 0.21, 2.3, 15, 0, 470], "atoms a nm² in a cycle with longer doses of Ni(CH2CHCH2)Cp": {"300 °C, where a longer dose's amounts are still changing": {"times as long": [1, 10, 100], "Ni": [0.35, 1.0, 3.8], "Si": [0.7, 2.0, 7.5]}}, "still_changing_in_the_last_cycle": "100 to 125 and 225 to 325 °C", "earlier_cycles_that_did_grow_where_the_last_doesn't,_if_ten_or_more": {"225 °C": 80, "250 °C": 52, "275 °C": 53, "325 °C": 40}, "C left in broken ligands by its first dose": [20, 23, 22, 7.2, 15, 16, 16]}, "RPBE": {"outcomes": {"50 °C": "self-limited growth, off the film's composition", "75 °C": "self-limited growth, with solid SiC favoured", "100 °C": "self-limited growth, off the film's composition, with solid SiC favoured", "125 to 150 °C": "no growth of NiSi, with solid C favoured", "175 to 300 °C": "self-limited growth, off the film's composition, with solid SiC favoured", "325 °C": "self-limited growth, off the film's composition, with solid C favoured", "350 to 375 °C": "unlimited growth, off the film's composition, with solid C favoured; the precursor by itself deposits more if its residues can form Ni3C (which is unstable to its elements at 300 °C, and so stands for an impure film)", "400 °C": "unlimited growth, off the film's composition, with solid C favoured", "425 °C": "growth, off the film's composition; the deposit rises steeply with a longer dose of Ni(CH2CHCH2)Cp, to several layers; the precursor by itself deposits more if its residues can form Ni3C (which is unstable to its elements at 300 °C, and so stands for an impure film)", "450 °C": "growth, off the film's composition; a dose converts or removes nearly all of the main solid within reach, so the amounts may depend on that assumed depth; the deposit rises steeply with a longer dose of Ni(CH2CHCH2)Cp, to several layers", "475 °C": "self-limited growth, off the film's composition; a dose converts or removes nearly all of the main solid within reach, so the amounts may depend on that assumed depth", "500 to 525 °C": "unlimited growth, off the film's composition, with solid C favoured; a dose converts or removes nearly all of the main solid within reach, so the amounts may depend on that assumed depth", "550 to 625 °C": "unlimited growth, off the film's composition, with solid C favoured; a dose converts or removes nearly all of the main solid within reach, so the amounts may depend on that assumed depth; the precursor by itself deposits more if its residues can form Ni3C (which is unstable to its elements at 300 °C, and so stands for an impure film)", "650 °C": "unlimited growth, off the film's composition; a dose converts or removes nearly all of the main solid within reach, so the amounts may depend on that assumed depth; the precursor by itself deposits more if its residues can form Ni3C (which is unstable to its elements at 300 °C, and so stands for an impure film)"}, "°C": [100, 150, 200, 250, 300, 350, 400], "Ni in a cycle": [0.61, 0, 1.9, 2.8, 2.9, 4.4, 8.0], "Si in a cycle": [1.2, 0.0062, 3.9, 5.7, 5.7, 8.7, 16], "Ni from the precursor alone, with no sink for its carbon": [0, 0.015, 0.013, 0.082, 0.29, 1.2, 2.9], "the same if its residues can form solids": [0, 0.015, -0.031, 0.12, 1.7, 3.4], "Ni from the precursor alone, if its residues can form solids, and its carbon graphite, with no barrier": [0, 0.016, 0, 1.9, 11, 52, 160], "atoms a nm² in a cycle with longer doses of Ni(CH2CHCH2)Cp": {"100 °C": {"times as long": [1, 10, 100], "Ni": [0.61, 1.1, 1.7], "Si": [1.2, 2.1, 2.1]}, "275 °C, where a longer dose's amounts are still changing": {"times as long": [1, 10, 100], "Ni": [2.6, 2.1, 1.7], "Si": [5.2, 4.2, 3.5]}}, "still_changing_in_the_last_cycle": "75 to 100 °C", "C left in broken ligands by its first dose": [16, 9.8, 5.8, 5.9, 5.3, 4.7, 2.5]}, "rev-vdW-DF2, if every adsorbate crowds every other": {"50 to 75 °C": "self-limited growth", "100 °C": "self-limited growth, off the film's composition", "125 °C": "self-limited growth, off the film's composition, with solid SiC favoured", "150 to 200 °C": "no growth of NiSi, with solid SiC favoured", "225 to 250 °C": "no growth of NiSi, with solid C favoured", "275 to 300 °C": "self-limited growth, off the film's composition, with solid C favoured", "325 to 375 °C": "no growth of NiSi, with solid SiC favoured", "400 °C": "no growth of NiSi, with solid SiC favoured; the precursor by itself deposits more if its residues can form Ni3C (which is unstable to its elements at 300 °C, and so stands for an impure film)", "425 to 525 °C": "no growth of NiSi, with solid C favoured; the precursor by itself deposits more if its residues can form Ni3C (which is unstable to its elements at 300 °C, and so stands for an impure film)", "550 to 650 °C": "no growth of NiSi; the precursor by itself deposits more if its residues can form Ni3C (which is unstable to its elements at 300 °C, and so stands for an impure film)"}}, "one_simulated_cycle": {"about": "Cycle 100 of rev-vdW-DF2's simulation at 75 °C, on each nm². Only the largest amounts are given.", "doses": [{"dose": "Ni(CH2CHCH2)Cp", "gases_given_off_less_taken_up": {"Ni(CH2CHCH2)Cp(g)": -5.0, "CpH(g)": 5.0, "SiH3CH2CHCH2(g)": 0.97, "CH3CHCH2(g)": 0.55, "C2H4(g)": 0.041}, "left_after_its_purge": {"CH2*": 7.0, "SiCH2CHCH2*": 2.9, "CHCHCH*": 0.9, "H*": 0.71, "Si*": 0.57, "CH2CHCH*": 0.11}, "change_in_solids": {"NiSi2(s)": 5.0}}, {"dose": "SiH4", "gases_given_off_less_taken_up": {"H2(g)": 18, "SiH4(g)": -13, "SiH3CH2CHCH2(g)": 2.0, "CH3CHCH2(g)": 1.4}, "left_after_its_purge": {"Si*": 14, "CH2*": 7.1, "H*": 6.8, "CH3CHCH2*": 0.52}, "change_in_solids": {}}], "atoms_still_piling_up_in_each_cycle": {"H": 0.013, "C": 0.006}}, "simulated_window_up_to_400_°C": {"rev-vdW-DF2": "none", "r²SCAN+rVV10": "none", "optB88-vdW": "50 °C", "RPBE": "none", "agreement": "The functionals disagree on whether there is one.", "rev-vdW-DF2, if every adsorbate crowds every other": "50 to 75 °C", "what the precursor's own deposition leaves of each window if its carbon can also become graphite with no barrier": {"optB88-vdW": "50 °C"}, "self-limited growth, without the window's other conditions": {"rev-vdW-DF2": "50 to 100 °C", "r²SCAN+rVV10": "50 to 125 and 300 to 350 °C", "optB88-vdW": "50 to 150 and 300 °C", "RPBE": "50 to 100 and 175 to 325 °C"}}}